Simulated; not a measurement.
{"step": "Ta(N(CH3)2)5(NH)* → Ta(N(CH3)2)5* + NH*", "face": "ε-TaN(10-11)", "about": "Part of a network of reactions for the thermal atomic layer deposition of TaN on itself. The slab was cut from the crystal at rev-vdW-DF2's lattice (a = 5.210, c = 2.913 Å), and is 9.2 Å thick, with its lowest 58% of atoms held and N outermost. In rev-vdW-DF2 it had the lowest surface energy of 12 endings with the film's own formula, of 4 low-index faces that aren't polar, each in its smallest cell. In rev-vdW-DF2's tests of this slab with Cl, CO and an adatom, a finer k-mesh than the energies' moved an energy of adsorption by up to 0.02 eV (0.7%), a wider cell (where the site was the same) by 0.006 eV (0.3%), and more held layers by 0.03 eV (1.1%), where the percentages are of those energies' mean size. Vibrations are taken on a rigid slab, so by the reduced mass the stretch of a bond to one of its N, other than H's, can be a quarter or more too low. The film is taken to be this form of the crystal, though it may grow in another, or be amorphous.", "method": "Plane-wave PAW DFT in our DFT code. rev-vdW-DF2 made the structures and vibrations, from starts that learned potentials proposed, and r²SCAN+rVV10, optB88-vdW and RPBE are single points on those structures. optB88-vdW is close kin to rev-vdW-DF2, so their agreement shows little, and RPBE has no dispersion, so it binds large fragments too weakly. A star marks what is adsorbed. Each fragment is alone in its cell on a clean face, where a film that grows is crowded and rough. Energies are electronic, with no zero-point energy unless they say so. The slab is Ta84N84, with its lowest 98 atoms held, in a cell of 1.96 nm² by 27.5 Å, with a dipole correction. Its k-mesh is 2×2 shifted for structures and 2×2 shifted for energies, which are extrapolated from a Gaussian smearing of 0.2 eV. Each energy had a search for lower electronic states. rev-vdW-DF2's also tested for a magnet, and the other methods have spin only where it found one. Wavenumbers are with the slab held still, so by the reduced mass the stretch of a bond to one of its atoms is too low, by up to about half where that atom is much the lighter. Reactants and products are each at their lowest found, and apart, from runs that aren't among those timed here. For a metal complex that any cycle doses, a whole silane, H2, O2, O3 and N2O, that is only among the forms in which it lands from the gas. Atoms count as bonded within 1.22 times the sum of their covalent radii plus 0.1 Å, and hollows of different stacking aren't told apart.", "search": "The learned potential PET-MAD began 18 scans and 40 guesses with the bonds half made, and refined the lowest, which it also tried at 24 other places. Another learned potential climbed from 32 copies of the lowest tops. DFT tried 1 of the lowest paths, and a lower one may exist. Moves between sites and conformers are taken to be faster than the step. One calculator jumped between all these structures, which is the likely cause of any warning on its trajectory's energy.", "known_errors": ["Against 15 barriers of small molecules on Ru, Rh, Ir and NiAl, derived from measurements (three are those of functionals that match molecular beams, one of them RPBE), the mean absolute error was 0.41 eV (46% of the mean size) in rev-vdW-DF2, 0.50 (55%) in r²SCAN+rVV10, 0.35 (39%) in optB88-vdW and 0.16 (18%) in RPBE. On average rev-vdW-DF2 put the 7 from the gas 0.56 eV (77%) too low, the 5 splittings on the surface 0.29 eV (31%) too low and the 3 recombinations 0.28 eV (22%) too high. In rev-vdW-DF2, 29 differences between them of over 0.2 eV (0.87 on average) were 58% off, and 86% had the right sign. So rev-vdW-DF2 missed our pass mark (0.2 eV and 25%, with differences under 50% off and 85% right in sign). RPBE met it. Trends between faces are barely tested. No measured case had a halogen, a precursor or a large ligand, or was on Mo or a silicide.", "In all 26 whole reactions that were checked against tabulated enthalpies (of metal halides, carbonyls and RuO₄), all four methods put the way from the gaseous precursor to the film too far uphill, by a mean 1.6 to 1.9 eV a molecule (47% to 57% of the mean size). Their spread doesn't show this error, and how it's shared among the steps is unknown.", "A random 162 steps were searched again on PET-MAD alone, about three times as hard and from another seed. In rev-vdW-DF2 its top was over 0.1 eV lower (about 14% of a typical barrier) in 24, and that much higher in 11. Only 10 of the lower ones were converged saddles that lead to the products, and those were at most 0.5 eV lower.", "As a test of the program alone, VASP made r²SCAN+rVV10 single points on the same structures for 1099 steps of smaller fragments without spin. Its barriers differed from our DFT code's by a mean 0.004 eV (0.6% of their mean size), and by at most 0.03."], "outcome": "The top is a saddle that was converged on DFT's forces, with a negative curvature along its mode. DFT relaxations from its two sides gave the structures before and after it. Those could stop at 0.05 eV/Å, so either may be a shelf and no true minimum.", "top_above_the_reactants_eV": {"rev-vdW-DF2": 0.36, "r²SCAN+rVV10": 0.41, "optB88-vdW": 0.35, "RPBE": 0.29, "range": "0.12 eV, 34% of their mean size (0.06 eV without RPBE)"}, "reaction_energy_eV": {"rev-vdW-DF2": -0.66, "r²SCAN+rVV10": -0.64, "optB88-vdW": -0.68, "RPBE": -0.84, "range": "0.20 eV, 28% of their mean size (0.04 eV without RPBE)", "signs": "agree"}, "rates": {"about": "By transition-state theory, at kT/h over the highest in free energy of the top and the two sides, with no tunnelling, diffusion or count of equivalent paths. Where two fragments meet, a constant is per site, and is to be multiplied by both coverages. The adsorbate's atoms vibrate harmonically on a rigid slab, with imaginary modes and those under 50 cm⁻¹ raised to that, which understates the entropy of what is loosely bound.", "°C": [200, 300, 400], "forward": {"rev-vdW-DF2_zero_point_change_to_the_top_eV": 0.0, "rev-vdW-DF2_prefactor_over_the_top_at_300_°C_per_s": "3.2e+12", "log10_rate_constant_per_s": {"rev-vdW-DF2": [8.7, 9.4, 9.9], "r²SCAN+rVV10": [8.1, 8.9, 9.5], "optB88-vdW": [8.7, 9.4, 9.9], "RPBE": [9.5, 10.0, 10.4], "range": [1.4, 1.1, 0.9], "range_without_RPBE": [0.6, 0.5, 0.4]}}, "backward": {"rev-vdW-DF2_zero_point_change_to_the_top_eV": 0.06, "rev-vdW-DF2_prefactor_over_the_top_at_300_°C_per_s": "7.4e+11", "log10_rate_constant_per_s": {"rev-vdW-DF2": [0.4, 2.4, 3.8], "r²SCAN+rVV10": [0.1, 2.1, 3.6], "optB88-vdW": [0.2, 2.2, 3.6], "RPBE": [-0.7, 1.5, 3.0], "range": [1.1, 0.9, 0.8], "range_without_RPBE": [0.3, 0.3, 0.2]}}}, "in_rev-vdW-DF2": {"apart": {"Ta(N(CH3)2)5(NH)*": "Ta to 1 N and 2 Ta; C to 1 Ta; H to 1 Ta; N to 1 Ta (×2); N to 2 Ta", "Ta(N(CH3)2)5*": "Ta to 1 N and 2 Ta; N to 1 Ta (×2); C to 1 Ta; H to 1 Ta", "NH*": "N to 3 Ta"}, "along_the_path": {"before": {"eV_against_the_top_on_the_structures_mesh": -0.35, "parting_Ta1–N47_Å": 2.22, "bonded": "Ta to 1 N and 2 Ta; C to 1 Ta; H to 1 Ta; N to 1 Ta (×2); N to 2 Ta"}, "top": {"eV_against_the_top_on_the_structures_mesh": 0.0, "parting_Ta1–N47_Å": 3.0, "bonded": "Ta to 1 N and 2 Ta; C to 1 Ta; H to 1 Ta; N to 1 Ta (×2); N to 2 Ta"}, "after": {"eV_against_the_top_on_the_structures_mesh": -0.18, "parting_Ta1–N47_Å": 3.87, "bonded": "Ta to 1 N and 2 Ta; C to 1 Ta; H to 1 Ta; N to 1 Ta (×2); N to 3 Ta"}}, "at_the_top": {"bonds_to_the_slab_Å": {"Ta1–N(s)": [2.32], "Ta1–Ta(s)": [3.25, 3.62], "C20–Ta(s)": [2.66], "H21–Ta(s)": [2.1], "N24–Ta(s)": [2.27], "N42–Ta(s)": [2.21], "N47–Ta(s)": [2.03, 2.11]}, "own_bonds_Å": {"Ta1–N6": 2.1, "C2–N6": 1.46, "N6–C7": 1.46, "Ta1–N15": 2.01, "C11–N15": 1.45, "N15–C16": 1.46, "C20–H21": 1.16, "Ta1–N24": 2.52, "C20–N24": 1.46, "N24–C25": 1.47, "Ta1–N33": 2.04, "C29–N33": 1.46, "N33–C34": 1.46, "Ta1–N42": 2.22, "C38–N42": 1.48, "N42–C43": 1.47}, "bader_charge_e": -1.14, "bader_charges_e": {"Ta1": 2.47, "C2": 0.33, "N6": -1.07, "C7": 0.34, "C11": 0.32, "N15": -1.11, "C16": 0.34, "C20": 0.21, "N24": -1.11, "C25": 0.28, "C29": 0.33, "N33": -1.11, "C34": 0.3, "C38": 0.29, "N42": -1.15, "C43": 0.27, "N47": -1.4}, "work_function_eV": {"clean": 4.27, "with_it": 3.36}, "d_band_centre_of_the_bonded_atoms_when_clean_eV": 0.9, "largest_move_of_a_slab_atom_Å": 0.22, "wavenumbers_cm-1": "38i 55 64 70 86 107 110 123 131 139 146 156 174 190 198 203 216 232 234 246 259 263 267 275 280 288 296 304 309 317 321 345 347 354 356 362 367 377 391 400 413 420 468 491 492 526 535 539 545 553 582 627 741 899 905 925 928 949 1007 1011 1019 1022 1030 1033 1043 1058 1059 1071 1081 1092 1095 1108 1112 1113 1115 1120 1121 1126 1188 1193 1203 1205 1221 1305 1364 1368 1376 1378 1383 1395 1398 1401 1403 1408 1410 1419 1421 1425 1427 1431 1437 1438 1441 1445 1452 1453 1458 1459 1464 1469 1477 1483 1562 2225 2790 2820 2829 2844 2845 2865 2869 2870 2877 2894 2898 2905 2913 2925 2930 2937 2942 2945 2958 2976 2991 3006 3014 3021 3034 3041 3057 3060 3073 3450", "structure_Å": "Ta1 0.00 0.00 2.42; C2 -0.45 -1.79 5.00; H3 -1.35 -2.41 5.19; H4 0.28 -2.40 4.46; H5 -0.04 -1.55 6.00; N6 -0.80 -0.57 4.27; C7 -1.90 0.04 5.00; H8 -1.57 0.39 6.01; H9 -2.71 -0.69 5.19; H10 -2.33 0.89 4.47; C11 -1.76 2.57 2.44; H12 -2.64 2.63 3.11; H13 -2.09 2.15 1.47; H14 -1.44 3.61 2.24; N15 -0.70 1.78 3.03; C16 -0.21 2.44 4.24; H17 0.68 1.95 4.64; H18 0.05 3.49 4.01; H19 -0.98 2.48 5.03; C20 1.49 2.83 1.63; H21 2.28 3.46 1.06; H22 1.65 3.16 2.67; H23 0.45 3.04 1.37; N24 1.82 1.42 1.42; C25 3.19 1.27 1.93; H26 3.83 2.12 1.64; H27 3.65 0.32 1.56; H28 3.21 1.19 3.03; C29 2.08 -0.48 4.66; H30 3.04 0.08 4.66; H31 1.33 0.10 5.19; H32 2.27 -1.41 5.23; N33 1.67 -0.79 3.29; C34 2.71 -1.64 2.71; H35 3.71 -1.34 3.07; H36 2.74 -1.62 1.62; H37 2.58 -2.70 3.02; C38 -1.66 -2.75 2.30; H39 -2.31 -3.39 1.68; H40 -2.09 -2.69 3.31; H41 -0.68 -3.23 2.37; N42 -1.58 -1.39 1.71; C43 -2.89 -0.78 1.97; H44 -2.95 0.24 1.58; H45 -3.70 -1.38 1.50; H46 -3.12 -0.77 3.05; N47 0.70 -2.23 0.54; H48 1.02 -2.53 1.45; Ta(s) 1.48 0.89 -0.76; Ta(s) -0.90 -1.38 -0.39; N(s) -0.38 0.55 0.20; Ta(s) 1.27 4.33 -0.56; Ta(s) 1.90 -2.34 -1.19"}}, "notes": ["Whatever has over nine atoms other than H is in a wider cell than the rest. Each energy is taken against its own cell's clean slab."], "run_times": ["a search for a fragment's poses with the learned potential PET-MAD (216 atoms): 4,173 s on 16 vCPUs (AMD EPYC).", "a search for a step's saddles with the learned potential PET-MAD (216 atoms): 6,577 s on 16 vCPUs (Intel Xeon).", "rev-vdW-DF2 search for a saddle and its ends in our DFT code, with the learned potential PET-MAD choosing the steps (216 atoms): 3,150 s on 16 vCPUs (AMD EPYC).", "rev-vdW-DF2 relaxation of a slab in our DFT code (168 atoms): 202 s on 16 vCPUs (Intel Xeon).", "a run of our DFT code that needed more memory, 2 runs (168 to 216 atoms): 312 to 442 s each on 16 vCPUs (AMD EPYC, Intel Xeon).", "rev-vdW-DF2 single point on a slab in our DFT code, with a search for lower electronic states, 2 runs (168 to 216 atoms): 459 to 890 s each on 32 vCPUs (AMD EPYC).", "r²SCAN+rVV10 single point on a slab in our DFT code, with a search for lower electronic states, 2 runs (168 to 216 atoms): 484 to 1,000 s each on 16 vCPUs (AMD EPYC, Intel Xeon).", "optB88-vdW single point on a slab in our DFT code, with a search for lower electronic states, 2 runs (168 to 216 atoms): 205 to 496 s each on 16 vCPUs (Intel Xeon).", "RPBE single point on a slab in our DFT code, with a search for lower electronic states, 2 runs (168 to 216 atoms): 210 to 431 s each on 16 vCPUs (AMD EPYC, Intel Xeon).", "rev-vdW-DF2 single point on a slab in our DFT code, with a search for lower electronic states (168 atoms): 192 s on 16 vCPUs (AMD EPYC).", "searches for saddles and their ends with a learned potential, and not DFT (216 atoms): 51 s on one shared H100.", "rev-vdW-DF2 force constants of an adsorbate by finite differences in our DFT code, 8 runs (216 atoms): 3,448 to 14,656 s each on 16 vCPUs (AMD EPYC, Intel Xeon)."]}